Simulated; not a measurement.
{"what": "Modifying a surface, as before an etch: added H, on bare NiAl(110)", "coverage": "8 H atoms in the cell, which is 8.7 per nm², or 1 for each (1×1) cell of the unreconstructed face", "series": "The coverage changes, through 1, 4, 8, 12, 16 and 24 in the cell.", "method": "Plane-wave PAW DFT in our DFT code, with a smooth cutoff centred on 570 eV, a Γ-centred 3×3 mesh, a dipole correction, and Gaussian smearing of 0.2 eV, extrapolated to zero. Slabs and gases were relaxed in r²SCAN+rVV10. RPBE and rev-vdW-DF2 are single points on the r²SCAN+rVV10 structures and lattice, and of those only rev-vdW-DF2 has dispersion. The cell keeps the untreated lattice, so a modified layer can be strained. Energies have no zero-point, thermal or spin–orbit terms, and none is a barrier. Each slab's energy had a search for lower electronic states, spin-polarised ones included. Each gas is the lowest of a few shapes, in each functional's own lowest spin, which needn't be the measured ground state.", "starting_surface": "Al₃₂Ni₃₂, over 92.4 Å². The slab was cut from the bulk crystal, with 4 atomic layers. The lowest 2 are held at the bulk's places.", "search": "Basin hopping with short anneals, on the learned potentials PET-MAD-XS and PET-MAD-S (1.6), which have no spin, tried 15,289 structures, with the added atoms on the surface, in its bonds and beneath it. The lowest structures with other added elements were also tried here, first on a learned potential. The surface's own atoms could move, but none was added or lost. A structure didn't count if a molecule had come off (but for a hydride that hydrogen bonds hold), if two like added atoms had bonded, if one lay among the held atoms, or if it stood over 6 Å above the starting top. DFT calculated 16 of them and relaxed 2, with PET-MAD-S choosing the optimiser's steps. DFT ranked them without spin, apart from the few that had a search for lower states. The lowest in this cell needn't be the real surface's form, nor one that it can reach.", "known_errors": "This kind's check against measurements passed for structures, and missed for energies and levels. In r²SCAN+rVV10, 25 bond lengths of adatoms on metals, Si and Ge were off by a mean 1.3% (0.03 Å), and the commonest site was right in all 30 layers, though for I on Ni(100) the lowest structure was a rebuilt one, and not the measured overlayer. It overbound H, O, Cl and I on metals by a mean 12% of the bond to the free atom (0.41 eV in 14 cases, against a mark of 8%), and by 28% in the four with a halogen. On those 14, rev-vdW-DF2 erred by 12% and RPBE by 5%. They take the lowest calculated coverage, which can be below the measured one. In r²SCAN+rVV10, eight changes of a work function, ionisation energy or electron affinity were off by a mean 38% (0.51 eV, against a mark of 25%), and 11 of 12 measured signs were right. The largest error was 87% (2.6 eV), for O on diamond, where the search found a rebuilt layer that the real surface needn't have. Against nine measured enthalpies of reactions among main-group gases, the bare electronic energies were off by a mean 2% (0.16 eV) in r²SCAN+rVV10, 8% in RPBE, 5% in rev-vdW-DF2 and 2% in HSE06. Against four of tungsten's fluorides, which also lack spin–orbit coupling, r²SCAN+rVV10 overbound by a mean 7% (0.9 eV). Removal energies haven't been checked against measurements, and aren't etch rates. They can jump by several eV between coverages, with how well the hole heals. Of about 1,600 whose remaining atoms another calculation also reached, a fifth were over 10% lower with the rest in its lowest known form. RPBE's removal energies can be far below the others'. In one test each on Si, TiN and HfO₂, relaxing the slabs in RPBE at its own volume raised them by 1, 5 and 19% (up to 0.65 eV), which closed under a fifth of that difference. A second search, twice as hard and from another seed, ended over 0.05 eV a cell above or below the first in 3 of 78 plain overlayers, and in 33 of 76 rebuilt layers. Those 33 differed by a median 3% of the mean reaction energy (0.04 eV), and four by over 10%. On the same structures and one k-point, VASP differed from our DFT code by a mean 0.7% in both 173 reaction energies (0.01 eV) and 100 removal energies (0.03 eV).", "lowest_structure_in_r²SCAN+rVV10": "The added atoms lie on the surface, and break none of its back bonds.", "reaction_energies_eV (negative is downhill)": [{"reaction": "1/2 H₂(g) → H(surface)", "mean_from_the_starting_surface": {"r²SCAN+rVV10": -0.37, "RPBE": -0.11, "rev-vdW-DF2": -0.23}, "methods_on_its_sign": "they agree", "mean_from_4_to_8_in_the_cell": {"r²SCAN+rVV10": -0.29, "RPBE": -0.06, "rev-vdW-DF2": -0.17}}, {"reaction": "H(g) → H(surface)", "mean_from_the_starting_surface": {"r²SCAN+rVV10": -2.7, "RPBE": -2.4, "rev-vdW-DF2": -2.66}, "methods_on_its_sign": "they agree"}], "taking_off_an_atom": {"about": "The energy to take one atom of the surface into the gas, alone or with ligands from within 5 Å. PET-MAD-S ranked up to 12 unlike atoms that have enough within that reach, mostly with only their own and the nearest others, and DFT relaxed what the easiest of those left behind. That had no further search, so each value is an upper bound on its reaction's energy in this cell. A lone atom was taken from a modified site. Bonds and moves are net changes, since a like atom can drop into the hole. Only these products were tried.", "from_this_surface": [{"leaves_as": "Ni(g)", "its_unpaired_electrons_in_r²SCAN+rVV10": 2, "energy_eV": {"r²SCAN+rVV10": 5.51, "RPBE": 4.76, "rev-vdW-DF2": 5.49}, "methods_on_the_sign": "they agree", "bonds_cut": {"Al–Ni": 6, "Ni–H": 2}, "atoms_tried": 1, "largest_move_of_the_rest_Å": 0.53}, {"leaves_as": "AlH₃(g)", "its_unpaired_electrons_in_r²SCAN+rVV10": 0, "energy_eV": {"r²SCAN+rVV10": 4.96, "RPBE": 3.6, "rev-vdW-DF2": 4.14}, "methods_on_the_sign": "they agree", "bonds_cut": {"Ni–H": 6, "Al–H": 2, "Al–Ni": 6}, "its_ligands": "It had 1 of its 3 ligands, and took 2 from other atoms.", "atoms_tried": 1, "largest_move_of_the_rest_Å": 0.26}], "from_the_starting_surface": [{"leaves_as": "Ni(g)", "its_unpaired_electrons_in_r²SCAN+rVV10": 2, "energy_eV": {"r²SCAN+rVV10": 5.87, "RPBE": 5.21, "rev-vdW-DF2": 5.91}, "methods_on_the_sign": "they agree", "bonds_cut": {"Al–Ni": 6}, "atoms_tried": 1, "largest_move_of_the_rest_Å": 0.11}]}, "the_modified_layer": {"about": "All in r²SCAN+rVV10, as means over each group. For the surface's own atoms, two numbers are the values before and after the modification. Bonds are judged by distance. A back bond joins two of the starting surface's atoms, other than H and terminal groups, and counts as broken once it's 25% longer or another atom has gone into it. ICOHP (more negative for a stronger covalent bond, and not a bond energy) and the bond order ICOBI come from our DFT code's own, still provisional projection, and compare only between bonds of the same elements. Bader's charges are left out where their basins are in doubt. Löwdin's depend on the projection, and show only trends.", "added_atoms": [{"atoms": "8 H, bonded to 1 Al and 2 Ni", "height_over_those_Å": 0.91, "Bader_charge_e": -0.46, "Löwdin_charge_e": -0.14, "H–Ni": {"length_Å": 1.713, "ICOHP_eV": -1.21, "ICOBI": 0.16}, "H–Al": {"length_Å": 1.993, "ICOHP_eV": -2.31, "ICOBI": 0.32}}], "lowest_and_highest_added_atom_over_the_starting_top_Å": [0.83, 0.84], "mean_distance_to_the_nearest_like_added_atom_Å": {"H": 2.9}, "the_surface's_atoms": [{"atoms": "8 Al, bonded to 1 H of the added atoms", "rise_Å": -0.07, "Bader_charge_e": [1.51, 1.8], "change_of_Löwdin_charge_e": 0.07, "back_bonds_an_atom": {"before": 6.0, "kept": 6.0}, "kept_back_bonds": {"to": "Ni", "length_Å": [2.508, 2.467], "ICOHP_eV": [-1.42, -1.29], "ICOBI": [0.242, 0.21]}}, {"atoms": "8 Ni, bonded to 2 H of the added atoms", "rise_Å": 0.12, "Bader_charge_e": [-1.81, -1.32], "change_of_Löwdin_charge_e": 0.05, "back_bonds_an_atom": {"before": 6.0, "kept": 6.0}, "kept_back_bonds": {"to": "Al", "length_Å": [2.448, 2.479], "ICOHP_eV": [-1.56, -1.3], "ICOBI": [0.263, 0.21]}}], "broken_back_bonds_in_the_cell": 0}, "levels_eV": {"work_function_before_and_after": {"r²SCAN+rVV10": [4.87, 4.33], "RPBE": [4.62, 4.14], "rev-vdW-DF2": [4.89, 4.44]}, "its_change": {"r²SCAN+rVV10": -0.55, "RPBE": -0.48, "rev-vdW-DF2": -0.45}}, "other_structures": {"others_that_r²SCAN+rVV10_relaxed_to_within_0.01_to_0.2_eV_a_cell": 0, "some_with_other_sites_or_bonds (which needn't be the next lowest)": [{"r²SCAN+rVV10_energy_above_this_one_eV_a_cell": 1.05, "added_atoms": "6 H bonded to 1 Al and 2 Ni; 1 H bonded to 1 Ni; 1 H bonded to 2 Al and 2 Ni, with at least one of those over 0.6 Å above it. Broken bonds of the surface's own: 0."}]}, "structure": {"about": "Relaxed in r²SCAN+rVV10, in Cartesian Å, and without its 32 deepest atoms.", "cell": [[11.43, 0.0, 0.0], [-5.715, 8.082, 0.0], [0.0, 0.0, 26.0]], "added": ["H -1.43 4.30 8.97", "H 4.29 4.28 8.97", "H 1.43 7.84 8.97", "H -4.29 7.84 8.97", "H 7.14 3.80 8.97", "H 10.00 0.24 8.97", "H 1.43 3.80 8.97", "H 4.29 0.24 8.97"], "others": ["Al 7.14 2.02 8.07", "Al 1.43 2.02 8.07", "Al 10.00 2.02 8.07", "Al 4.29 2.02 8.07", "Al 4.29 6.06 8.07", "Al -1.43 6.06 8.07", "Al -4.29 6.06 8.07", "Al 1.43 6.06 8.07", "Ni 0.00 4.04 8.06", "Ni -2.86 4.04 8.06", "Ni 5.72 4.04 8.06", "Ni 2.86 4.04 8.06", "Ni 5.72 0.00 8.06", "Ni 2.86 0.00 8.06", "Ni 2.86 8.08 8.06", "Ni -5.71 8.08 8.06", "Ni 2.86 2.02 6.07", "Ni 5.72 2.02 6.07", "Ni 5.71 6.06 6.07", "Ni 8.57 2.02 6.07", "Ni 0.00 2.02 6.07", "Ni 0.00 6.06 6.07", "Ni 2.86 6.06 6.07", "Ni -2.86 6.06 6.07", "Al 7.14 4.04 6.02", "Al 1.43 4.04 6.02", "Al 4.29 4.04 6.02", "Al -1.43 4.04 6.02", "Al 4.29 0.00 6.02", "Al 10.00 0.00 6.02", "Al 1.43 8.08 6.02", "Al 1.43 0.00 6.02"]}, "run_times": ["r²SCAN+rVV10 relaxation of the starting surface in our DFT code, with other functionals' single points (64 atoms): 1,199 s on 16 vCPUs (AMD EPYC).", "r²SCAN+rVV10 relaxations of a gas in our DFT code, with other functionals' single points, 4 runs (1 to 4 atoms): 29 to 468 s each on 8 vCPUs (AMD EPYC).", "relaxations with the treatment undone, on the learned potential PET-MAD-S (1.6): 16 s on 32 vCPUs (Intel Xeon).", "r²SCAN+rVV10 relaxations of the surfaces that products leave behind, in our DFT code, with other functionals' single points, 2 runs (63 to 71 atoms): 813 to 1,588 s each on 32 vCPUs (Intel Xeon).", "basin hopping on the learned potentials PET-MAD-XS and PET-MAD-S (1.6), 2 runs (72 atoms): 773 to 788 s each on 16 vCPUs (AMD EPYC, Intel Xeon).", "r²SCAN+rVV10 relaxations of a coverage's candidates in our DFT code, with other functionals' single points (72 atoms): 2,104 s on 32 vCPUs (Intel Xeon).", "relaxations with a learned potential, and not DFT (72 atoms): 2 s on one shared H100."]}